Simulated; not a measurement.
{"series": "Hf0.5Zr0.5O2 with 1 X on cation sites and 1 anion vacancy, in a cell of 32 formula units, as a (001) film at +3% strain", "what_changes": "the element X", "about": "These values are gathered from the members' own records, and the series may have further members that aren't given here. A pair of members is compared in the methods that have both. The methods disagree on it if two put it in opposite orders, each by more than any stated margin, and it's otherwise too close to tell if one is within that margin. Signs are counted likewise. A percentage is null where the mean size is within the margin. Agreement between methods doesn't show that they're right.", "quantities": [{"quantity": "the monoclinic (P2₁/c) phase's energy over that of the polar phase in the film's named orientation, in meV per formula unit", "methods_and_checks": ["DFT, from structures that the learned potential PET-MAD proposed. Each semilocal functional has its own relaxations, and any other method is a single point on those of r²SCAN+rVV10. A film is a bulk cell, strained from its own composition's stress-free polar phase. This phase takes its lowest orientation on that plane in r²SCAN+rVV10, while the polar one that it's set against isn't turned. The other methods mostly keep that orientation, which needn't be their lowest. The nearest checks against measurements follow, for r²SCAN+rVV10. The tetragonal phase's energy over the monoclinic's at 0 K, against the heats of that change in hot HfO2 and ZrO2: 28% too high on 2 values (mark 30%); the change is 98% off. This missed our marks. Whether the dopants with which one lab found a high remanent polarisation (Y, La, Sr, Ba, Nd, Sm and Er) favour polar over monoclinic HfO2, at 6.25%, more than those with a low one (Al, Ga, In, Mg, Co and Ni): 42 of 42 pairs go the right way. This met our marks. The order within either group wasn't tested. Which way HfO2's phases move with more Y, Sr, Ba, Mg or Ce, against experiment: 5 of 6 go the right way. This met our marks. The wrong one is Mg's."], "members": [{"member": "Sr", "note": "The polar phase isn't kept in r²SCAN.", "r²SCAN+rVV10": -88.2, "PBEsol": -103.5, "LDA": -96.2, "HSE06": -111.1}, {"member": "Mg", "note": "The polar phase isn't kept in r²SCAN.", "r²SCAN+rVV10": -101.5, "PBEsol": -116.3, "LDA": -109.1, "HSE06": -123.2}, {"member": "Ca", "note": "The polar phase isn't kept in r²SCAN.", "r²SCAN+rVV10": -97.2, "PBEsol": -112.4, "LDA": -104.9, "HSE06": -120.3}, {"member": "Ba", "note": "The polar phase isn't kept in r²SCAN.", "r²SCAN+rVV10": -81.0, "PBEsol": -96.4, "LDA": -89.4, "HSE06": -102.2}], "agreement": {"margin": 2.0, "all methods": {"on_each_member's_sign": {"agree": 4, "disagree": 0}, "on_each_pair's_order": {"agree": 6, "disagree": 0}}, "PBEsol against r²SCAN+rVV10": {"on_each_member's_sign": {"agree": 4, "disagree": 0}, "on_each_pair's_order": {"agree": 6, "disagree": 0}, "mean_difference": -15.2, "mean_absolute_difference_as_percent_of_the_mean_size": 16.5, "mean_absolute_difference_in_changes_between_members_as_percent_of_their_mean_size": 2.7}, "LDA against r²SCAN+rVV10": {"on_each_member's_sign": {"agree": 4, "disagree": 0}, "on_each_pair's_order": {"agree": 6, "disagree": 0}, "mean_difference": -7.93, "mean_absolute_difference_as_percent_of_the_mean_size": 8.6, "mean_absolute_difference_in_changes_between_members_as_percent_of_their_mean_size": 3.8}, "HSE06 against r²SCAN+rVV10": {"on_each_member's_sign": {"agree": 4, "disagree": 0}, "on_each_pair's_order": {"agree": 6, "disagree": 0}, "mean_difference": -22.2, "mean_absolute_difference_as_percent_of_the_mean_size": 24.2, "mean_absolute_difference_in_changes_between_members_as_percent_of_their_mean_size": 9.8}}}, {"quantity": "the best-oriented polar phase's energy over that of the polar phase in the film's named orientation, in meV per formula unit", "methods_and_checks": ["DFT, from structures that the learned potential PET-MAD proposed. Each semilocal functional has its own relaxations, and any other method is a single point on those of r²SCAN+rVV10. A film is a bulk cell, strained from its own composition's stress-free polar phase. This phase takes its lowest orientation on that plane in r²SCAN+rVV10, while the polar one that it's set against isn't turned. The other methods mostly keep that orientation, which needn't be their lowest. The nearest checks against measurements follow, for r²SCAN+rVV10. The tetragonal phase's energy over the monoclinic's at 0 K, against the heats of that change in hot HfO2 and ZrO2: 28% too high on 2 values (mark 30%); the change is 98% off. This missed our marks. Whether the dopants with which one lab found a high remanent polarisation (Y, La, Sr, Ba, Nd, Sm and Er) favour polar over monoclinic HfO2, at 6.25%, more than those with a low one (Al, Ga, In, Mg, Co and Ni): 42 of 42 pairs go the right way. This met our marks. The order within either group wasn't tested. Which way HfO2's phases move with more Y, Sr, Ba, Mg or Ce, against experiment: 5 of 6 go the right way. This met our marks. The wrong one is Mg's."], "members": [{"member": "Sr", "note": "The polar phase isn't kept in r²SCAN.", "r²SCAN+rVV10": -26.1, "PBEsol": -23.9, "LDA": -24.5, "HSE06": -24.6}, {"member": "Mg", "note": "The polar phase isn't kept in r²SCAN.", "r²SCAN+rVV10": -24.5, "PBEsol": -22.6, "LDA": -22.8, "HSE06": -22.9}, {"member": "Ca", "note": "The polar phase isn't kept in r²SCAN.", "r²SCAN+rVV10": -26.0, "PBEsol": -24.0, "LDA": -24.3, "HSE06": -24.9}, {"member": "Ba", "note": "The polar phase isn't kept in r²SCAN.", "r²SCAN+rVV10": -27.0, "PBEsol": -24.7, "LDA": -25.7, "HSE06": -24.6}], "agreement": {"margin": 2.0, "all methods": {"on_each_member's_sign": {"agree": 4, "disagree": 0}, "on_each_pair's_order": {"agree": 0, "disagree": 0, "too_close_to_tell": 6}}, "PBEsol against r²SCAN+rVV10": {"on_each_member's_sign": {"agree": 4, "disagree": 0}, "on_each_pair's_order": {"agree": 1, "disagree": 0, "too_close_to_tell": 5}, "mean_difference": 2.1, "mean_absolute_difference_as_percent_of_the_mean_size": 8.1, "mean_absolute_difference_in_changes_between_members_as_percent_of_their_mean_size": null}, "LDA against r²SCAN+rVV10": {"on_each_member's_sign": {"agree": 4, "disagree": 0}, "on_each_pair's_order": {"agree": 1, "disagree": 0, "too_close_to_tell": 5}, "mean_difference": 1.58, "mean_absolute_difference_as_percent_of_the_mean_size": 6.1, "mean_absolute_difference_in_changes_between_members_as_percent_of_their_mean_size": null}, "HSE06 against r²SCAN+rVV10": {"on_each_member's_sign": {"agree": 4, "disagree": 0}, "on_each_pair's_order": {"agree": 0, "disagree": 0, "too_close_to_tell": 6}, "mean_difference": 1.65, "mean_absolute_difference_as_percent_of_the_mean_size": 6.4, "mean_absolute_difference_in_changes_between_members_as_percent_of_their_mean_size": null}}}, {"quantity": "the polar phase's gap, in eV", "methods_and_checks": ["DFT, from structures that the learned potential PET-MAD proposed. Each semilocal functional has its own relaxations, and any other method is a single point on those of r²SCAN+rVV10. A film is a bulk cell, strained from its own composition's stress-free polar phase. The gap counts a defect's level. The nearest checks against measurements follow. The HSE06 gap, against a film of Hf0.5Zr0.5O2: 6% too high on 1 value (mark 10%). This met our marks."], "members": [{"member": "Sr", "note": "The polar phase isn't kept in r²SCAN.", "r²SCAN+rVV10": 3.85, "PBEsol": 3.45, "LDA": 3.33, "HSE06": 4.97}, {"member": "Mg", "note": "The polar phase isn't kept in r²SCAN.", "r²SCAN+rVV10": 4.05, "PBEsol": 3.66, "LDA": 3.59, "HSE06": 5.22}, {"member": "Ca", "note": "The polar phase isn't kept in r²SCAN.", "r²SCAN+rVV10": 3.87, "PBEsol": 3.51, "LDA": 3.39, "HSE06": 5.02}, {"member": "Ba", "note": "The polar phase isn't kept in r²SCAN.", "r²SCAN+rVV10": 4.03, "PBEsol": 3.55, "LDA": 3.45, "HSE06": 5.11}], "agreement": {"margin": 0.03, "all methods": {"on_each_member's_sign": {"agree": 4, "disagree": 0}, "on_each_pair's_order": {"agree": 4, "disagree": 0, "too_close_to_tell": 2}}, "PBEsol against r²SCAN+rVV10": {"on_each_member's_sign": {"agree": 4, "disagree": 0}, "on_each_pair's_order": {"agree": 4, "disagree": 0, "too_close_to_tell": 2}, "mean_difference": -0.408, "mean_absolute_difference_as_percent_of_the_mean_size": 10.3, "mean_absolute_difference_in_changes_between_members_as_percent_of_their_mean_size": 48.7}, "LDA against r²SCAN+rVV10": {"on_each_member's_sign": {"agree": 4, "disagree": 0}, "on_each_pair's_order": {"agree": 4, "disagree": 0, "too_close_to_tell": 2}, "mean_difference": -0.51, "mean_absolute_difference_as_percent_of_the_mean_size": 12.9, "mean_absolute_difference_in_changes_between_members_as_percent_of_their_mean_size": 52.6}, "HSE06 against r²SCAN+rVV10": {"on_each_member's_sign": {"agree": 4, "disagree": 0}, "on_each_pair's_order": {"agree": 4, "disagree": 0, "too_close_to_tell": 2}, "mean_difference": 1.13, "mean_absolute_difference_as_percent_of_the_mean_size": 28.6, "mean_absolute_difference_in_changes_between_members_as_percent_of_their_mean_size": 39.5}}}, {"quantity": "the barrier to uniform reversal across the cation planes, in meV per formula unit", "methods_and_checks": ["DFT, from structures that the learned potential PET-MAD proposed. Each semilocal functional has its own relaxations, and any other method is a single point on those of r²SCAN+rVV10. A film is a bulk cell, strained from its own composition's stress-free polar phase. A barrier is its top over the starting state, so it leaves out the larger climb from any lower structure on the way. Barriers have no measured values. The nearest checks against measurements follow, for r²SCAN+rVV10. The steepest slope of a uniform reversal's energy against its polarisation, on the route where it's least, against the coercive fields along c of (111) HfO2 films with Ce, Y or Zr: 7.7 times as large on 5 values (mark 50%). This missed our marks. Films switch by nuclei and moving walls."], "members": [{"member": "Sr", "note": "The polar phase isn't kept in r²SCAN.", "r²SCAN+rVV10": 155.8, "PBEsol": 155.9, "LDA": 139.2, "HSE06": 196.6}, {"member": "Mg", "note": "The polar phase isn't kept in r²SCAN.", "r²SCAN+rVV10": 156.0, "PBEsol": 155.5, "LDA": 139.0, "HSE06": 195.5}, {"member": "Ca", "note": "The polar phase isn't kept in r²SCAN.", "r²SCAN+rVV10": 157.4, "PBEsol": 157.4, "LDA": 141.0, "HSE06": 197.9}, {"member": "Ba", "note": "The polar phase isn't kept in r²SCAN.", "r²SCAN+rVV10": 156.7, "PBEsol": 156.3, "LDA": 139.1, "HSE06": 198.2}], "agreement": {"margin": 2.0, "all methods": {"on_each_member's_sign": {"agree": 4, "disagree": 0}, "on_each_pair's_order": {"agree": 0, "disagree": 0, "too_close_to_tell": 6}}, "PBEsol against r²SCAN+rVV10": {"on_each_member's_sign": {"agree": 4, "disagree": 0}, "on_each_pair's_order": {"agree": 0, "disagree": 0, "too_close_to_tell": 6}, "mean_difference": -0.2, "mean_absolute_difference_as_percent_of_the_mean_size": 0.2, "mean_absolute_difference_in_changes_between_members_as_percent_of_their_mean_size": null}, "LDA against r²SCAN+rVV10": {"on_each_member's_sign": {"agree": 4, "disagree": 0}, "on_each_pair's_order": {"agree": 0, "disagree": 0, "too_close_to_tell": 6}, "mean_difference": -16.9, "mean_absolute_difference_as_percent_of_the_mean_size": 10.8, "mean_absolute_difference_in_changes_between_members_as_percent_of_their_mean_size": null}, "HSE06 against r²SCAN+rVV10": {"on_each_member's_sign": {"agree": 4, "disagree": 0}, "on_each_pair's_order": {"agree": 0, "disagree": 0, "too_close_to_tell": 6}, "mean_difference": 40.6, "mean_absolute_difference_as_percent_of_the_mean_size": 25.9, "mean_absolute_difference_in_changes_between_members_as_percent_of_their_mean_size": null}}}, {"quantity": "the barrier on the lowest free path found, in meV per formula unit", "methods_and_checks": ["DFT, from structures that the learned potential PET-MAD proposed. Each semilocal functional has its own relaxations, and any other method is a single point on those of r²SCAN+rVV10. A film is a bulk cell, strained from its own composition's stress-free polar phase. A barrier is its top over the starting state, so it leaves out the larger climb from any lower structure on the way. On a free path the rows of atoms needn't reverse in step, so its barrier depends on the cell's size. The main method is r²SCAN+rVV10. The other methods have only the saddle that is highest in the main one. Barriers have no measured values. The nearest checks against measurements follow, for r²SCAN+rVV10. The steepest slope of a uniform reversal's energy against its polarisation, on the route where it's least, against the coercive fields along c of (111) HfO2 films with Ce, Y or Zr: 7.7 times as large on 5 values (mark 50%). This missed our marks. Films switch by nuclei and moving walls."], "members": [{"member": "Sr", "note": "The polar phase isn't kept in r²SCAN. Its rows are in step at its top. Not every route had a reversed state to search towards. Its own record lists a doubt. In PET-MAD the free path passes through a structure 85 meV per formula unit below both polar states. The barrier that is given counts from the start, and the climb out of that structure is larger. The structure found as the free path's top lies no higher than an end of its path in HSE06 (2.9 meV per formula unit), so it's no top there, and isn't given as a barrier.", "r²SCAN+rVV10": 8.2, "PBEsol": 7.3, "LDA": 13.2}, {"member": "Mg", "note": "The polar phase isn't kept in r²SCAN. Its rows are in step at its top. Its own record lists a doubt. In PBEsol no saddle was found near the free path's top, so it has no value there. In PET-MAD the free path passes through a structure 105 meV per formula unit below both polar states. The barrier that is given counts from the start, and the climb out of that structure is larger. The structure found as the free path's top lies no higher than an end of its path in HSE06 (3.8 meV per formula unit), so it's no top there, and isn't given as a barrier.", "r²SCAN+rVV10": 7.4, "LDA": 13.0}, {"member": "Ca", "note": "The polar phase isn't kept in r²SCAN. Its rows are in step at its top. Its own record lists a doubt. In PBEsol no saddle was found near the free path's top, so it has no value there. In PET-MAD the free path passes through a structure 99 meV per formula unit below both polar states. The barrier that is given counts from the start, and the climb out of that structure is larger. The structure found as the free path's top lies no higher than an end of its path in HSE06 (0.7 meV per formula unit), so it's no top there, and isn't given as a barrier.", "r²SCAN+rVV10": 5.3, "LDA": 11.1}, {"member": "Ba", "note": "The polar phase isn't kept in r²SCAN. Not every route had a reversed state to search towards.", "r²SCAN+rVV10": 38.1, "PBEsol": 34.5, "LDA": 32.0, "HSE06": 45.5}], "agreement": {"margin": 2.0, "all methods": {"on_each_member's_sign": {"agree": 4, "disagree": 0}, "on_each_pair's_order": {"agree": 4, "disagree": 0, "too_close_to_tell": 2}}, "LDA against r²SCAN+rVV10": {"on_each_member's_sign": {"agree": 4, "disagree": 0}, "on_each_pair's_order": {"agree": 4, "disagree": 0, "too_close_to_tell": 2}, "mean_difference": 2.57, "mean_absolute_difference_as_percent_of_the_mean_size": 38.1, "mean_absolute_difference_in_changes_between_members_as_percent_of_their_mean_size": 36.6}, "PBEsol against r²SCAN+rVV10": {"on_each_member's_sign": {"agree": 2, "disagree": 0}, "on_each_pair's_order": {"agree": 1, "disagree": 0}, "mean_difference": -2.25, "mean_absolute_difference_as_percent_of_the_mean_size": 9.7, "mean_absolute_difference_in_changes_between_members_as_percent_of_their_mean_size": 9.0}}}, {"quantity": "the polarisation that reverses by the tetragonal structure, in μC/cm²", "methods_and_checks": ["DFT, from structures that the learned potential PET-MAD proposed. Each semilocal functional has its own relaxations, and any other method is a single point on those of r²SCAN+rVV10. A film is a bulk cell, strained from its own composition's stress-free polar phase. The nearest checks against measurements follow, for r²SCAN+rVV10. The polarisation by the tetragonal route, against spontaneous ones inferred from Y-doped HfO2 films: 12% off on 3 values (mark 20%). This met our marks. That polarisation, against √3 times the remanent one of (111) HfO2 films with Ce, Y or Zr: 2.1 times as large on 5 values (mark 20%); the changes are 46% off; 2 of 2 go the right way. This missed our marks. A remanent value counts only the part of a film that is polar and switches."], "members": [{"member": "Sr", "note": "No value, as the reversed state relaxed to a structure nearer to the monoclinic phase."}, {"member": "Mg", "note": "The polar phase isn't kept in r²SCAN.", "r²SCAN+rVV10": 37.5, "PBEsol": 38.5, "LDA": 43.0}, {"member": "Ca", "note": "The polar phase isn't kept in r²SCAN.", "r²SCAN+rVV10": 37.0, "PBEsol": 37.9, "LDA": 42.6}, {"member": "Ba", "note": "No value, as the reversed state relaxed to a structure nearer to the monoclinic phase."}], "agreement": {"margin": 0.3, "all methods": {"on_each_member's_sign": {"agree": 2, "disagree": 0}, "on_each_pair's_order": {"agree": 1, "disagree": 0}}, "PBEsol against r²SCAN+rVV10": {"on_each_member's_sign": {"agree": 2, "disagree": 0}, "on_each_pair's_order": {"agree": 1, "disagree": 0}, "mean_difference": 0.95, "mean_absolute_difference_as_percent_of_the_mean_size": 2.6, "mean_absolute_difference_in_changes_between_members_as_percent_of_their_mean_size": 20.0}, "LDA against r²SCAN+rVV10": {"on_each_member's_sign": {"agree": 2, "disagree": 0}, "on_each_pair's_order": {"agree": 1, "disagree": 0}, "mean_difference": 5.55, "mean_absolute_difference_as_percent_of_the_mean_size": 14.9, "mean_absolute_difference_in_changes_between_members_as_percent_of_their_mean_size": 20.0}}}, {"quantity": "the polarisation that reverses across the cation planes, in μC/cm²", "methods_and_checks": ["DFT, from structures that the learned potential PET-MAD proposed. Each semilocal functional has its own relaxations, and any other method is a single point on those of r²SCAN+rVV10. A film is a bulk cell, strained from its own composition's stress-free polar phase. The nearest checks against measurements follow, for r²SCAN+rVV10. The polarisation by the tetragonal route, against spontaneous ones inferred from Y-doped HfO2 films: 12% off on 3 values (mark 20%). This met our marks. That polarisation, against √3 times the remanent one of (111) HfO2 films with Ce, Y or Zr: 2.1 times as large on 5 values (mark 20%); the changes are 46% off; 2 of 2 go the right way. This missed our marks. A remanent value counts only the part of a film that is polar and switches."], "members": [{"member": "Sr", "note": "The polar phase isn't kept in r²SCAN.", "r²SCAN+rVV10": 71.6, "PBEsol": 71.2, "LDA": 68.0}, {"member": "Mg", "note": "The polar phase isn't kept in r²SCAN.", "r²SCAN+rVV10": 72.1, "PBEsol": 71.6, "LDA": 68.8}, {"member": "Ca", "note": "The polar phase isn't kept in r²SCAN.", "r²SCAN+rVV10": 71.4, "PBEsol": 71.0, "LDA": 68.1}, {"member": "Ba", "note": "The polar phase isn't kept in r²SCAN.", "r²SCAN+rVV10": 71.5, "PBEsol": 71.1, "LDA": 67.7}], "agreement": {"margin": 0.3, "all methods": {"on_each_member's_sign": {"agree": 4, "disagree": 0}, "on_each_pair's_order": {"agree": 3, "disagree": 0, "too_close_to_tell": 3}}, "PBEsol against r²SCAN+rVV10": {"on_each_member's_sign": {"agree": 4, "disagree": 0}, "on_each_pair's_order": {"agree": 3, "disagree": 0, "too_close_to_tell": 3}, "mean_difference": -0.425, "mean_absolute_difference_as_percent_of_the_mean_size": 0.6, "mean_absolute_difference_in_changes_between_members_as_percent_of_their_mean_size": 13.6}, "LDA against r²SCAN+rVV10": {"on_each_member's_sign": {"agree": 4, "disagree": 0}, "on_each_pair's_order": {"agree": 3, "disagree": 0, "too_close_to_tell": 3}, "mean_difference": -3.5, "mean_absolute_difference_as_percent_of_the_mean_size": 4.9, "mean_absolute_difference_in_changes_between_members_as_percent_of_their_mean_size": 81.8}}}]}